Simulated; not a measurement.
{"formula": "SrSiS3", "space_group": "P2_1/c", "property": "relaxed structure and formation energy", "method": {"name": "r²SCAN+rVV10", "program": "dft"}, "notes": ["DFT took every step of the relaxation. No distortion of lower symmetry was looked for, except any that an order of spins or orbitals brings, so the crystal may be unstable against one.", "The hull is built from a list of measured and predicted phases of these elements, in the same method. Most of those were relaxed by a learned potential and then loosely by DFT, which in a few left the potential's cell as it was.", "A label such as S1 counts that element's sites, in the structure's order.", "Our list of phases has no other structure of this formula, so none was compared.", "The gap in r²SCAN+rVV10 is typically 20 to 30% too narrow, by our tests."], "caution": "Some of these results are doubtful; see the notes after them.", "structure": {"cell": {"a": 5.857, "b": 8.29, "c": 11.745, "beta": 109.4}, "sites": [["Sr", "4e", 0.1456, 0.1698, 0.1891], ["Si", "4e", 0.1143, 0.6077, 0.0975], ["S", "4e", 0.0409, 0.1667, 0.9109], ["S", "4e", 0.1954, 0.5614, 0.9341], ["S", "4e", 0.3634, 0.5331, 0.2582]], "relaxed_in": "r²SCAN+rVV10", "before_relaxation": {"source": "a calculated one from the Alexandria database", "space_group": "P2_1/c", "cell": {"a": 6.685, "b": 8.073, "c": 11.749, "beta": 113.8}, "sites": [["Sr", "4e", 0.1937, 0.1675, 0.2008], ["Si", "4e", 0.1132, 0.6067, 0.1061], ["S", "4e", 0.0404, 0.1665, 0.8994], ["S", "4e", 0.1547, 0.5774, 0.9316], ["S", "4e", 0.3762, 0.5264, 0.263]]}}, "values": {"formation_energy_eV_per_atom": -1.428, "energy_above_hull_meV_per_atom": 91, "cohesive_energy_eV_per_atom": 4.63, "band_gap_eV": 3.45, "gap_is_direct": false, "least_direct_gap_eV": 3.59, "density_g_per_cm3": 2.62, "volume_Å3_per_atom": 26.9, "magnetic_order": "none", "dimensions_of_bonding": 3, "is_polar": false, "nearest_neighbours_Å": {"Si–S": 2.06, "Sr–S": 2.96}, "neighbours": {"Sr": "8 S at 2.96 to 3.43 Å and 1 Si at 3.38 Å", "Si": "4 S at 2.06 to 2.22 Å [SiS₄ tetrahedron, angles 98 to 119°]", "S1": "1 Si at 2.07 Å and 3 Sr (1 at 3.08, 1 at 3.12 and 1 at 3.17 Å)", "S2": "2 Si at 2.16 and 2.22 Å (82° apart) and 2 Sr at 3.02 and 3.39 Å", "S3": "1 Si at 2.06 Å and 3 Sr (1 at 2.96, 1 at 3.27 and 1 at 3.43 Å)"}, "shortest_distances_of_other_pairs_Å": {"Si–Si": 2.86}, "lowest_mixture_of_other_formulas": [{"formula": "SrSi2S5", "space_group": "I-42d", "share_of_atoms": 0.533, "formation_energy_eV_per_atom": -1.238, "structure_is_from": "our own calculations"}, {"formula": "Sr2SiS4", "space_group": "P2_1/m", "share_of_atoms": 0.467, "formation_energy_eV_per_atom": -1.84, "structure_is_from": "the Materials Project"}], "energy_above_that_mixture_meV_per_atom": 91, "lower_form_from_a_second_start": {"space_group": "P2_1/c", "cell": {"a": 7.23, "b": 6.774, "c": 12.977, "beta": 127.62}, "sites": [["Sr", "4e", 0.2984, 0.1454, 0.29], ["Si", "4e", 0.0932, 0.6335, 0.1134], ["S", "4e", 0.0889, 0.1268, 0.8949], ["S", "4e", 0.135, 0.6296, 0.9575], ["S", "4e", 0.4093, 0.5822, 0.2937]]}}, "notes_on_the_results": {"notes": ["Through its 8 S, Sr shares faces with 2 Sr and 1 Si, edges with 1 Sr and 2 Si, and corners with 6 Sr and 3 Si. Through its 4 S, Si shares a face with 1 Sr, edges with 2 Sr and 1 Si, and corners with 3 Sr.", "Started from a learned potential's guess instead, DFT relaxes the crystal into another form, with space group P2_1/c and 25.17 Å³ per atom, which is 10 meV per atom lower, and which the energy above the hull doesn't count.", "Neighbours in that form: Sr has 8 S at 2.94 to 3.89 Å and 3 Si (1 at 3.73 and 2 at 3.77 Å) [1 more S at 4.37 Å]. Si has 4 S at 2.05 to 2.22 Å [SiS₄ tetrahedron, angles 95 to 115°]. S1 has 1 Si at 2.05 Å and 2 Sr at 2.97 and 3.01 Å. S2 has 2 Si at 2.21 and 2.22 Å (85° apart) and 3 Sr (1 at 3.19, 1 at 3.34 and 1 at 3.57 Å). S3 has 1 Si at 2.07 Å and 3 Sr (1 at 2.94, 1 at 3.06 and 1 at 3.89 Å). The shortest Si–Si distance is 2.98 Å.", "The other values and the later notes are of the crystal, and not of that form.", "The formation energy is relative to fcc Sr (ferromagnetic in r²SCAN+rVV10, unlike the real metal; the moments lower that metal by about 8 meV per Sr atom), diamond Si and orthorhombic S₈.", "No moments survive from a start with parallel spins.", "The band gap is indirect, from the zone-boundary point k = (0.5, 0, 0) to Γ. The least direct gap lies at Γ. Here k is in the reciprocal axes of the conventional cell."], "on_the_method": {"known_error": "On compounds with a large volume per atom in our tests, it missed measured formation enthalpies by 0.06 eV per atom and volumes by 1.7% on average. Its competing phases and elements may have used any of our builds. Put on one zero, their energies agreed within 0.13 meV per atom in nine of ten, but about one magnetic run in fifty ended in another state."}}, "run_times": {"relaxation_and_ground_state": ["The learned potential PET-MAD, first guess at the structure, which DFT may not use (20 atoms): 12 s on 4 vCPUs (AMD EPYC).", "r²SCAN+rVV10 single point, 4 runs (20 atoms): from 11 s (84 k-points) to 18 s (72 k-points) on 16 vCPUs (Intel Xeon), summing to 56 s.", "r²SCAN+rVV10 relaxation, 5 runs (20 atoms): from 7 s (12 k-points, 2 steps) to 23 s (24 k-points, 11 steps) on 16 vCPUs (Intel Xeon), summing to 69 s.", "r²SCAN+rVV10 single point with band energies, 2 runs (20 atoms, 16 k-points): 11 s (bands at 28 k-points) and 15 s (bands at 54 k-points) on 16 vCPUs (Intel Xeon).", "Together these used 41 vCPU-minutes."]}}